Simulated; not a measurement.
{"material": "amorphous Zr₀.₈Si₀.₂O₂ on InP", "family": "amorphous insulators on silicon, germanium and other cubic channels", "design": {"channel": "InP", "host": "Zr", "guest": "Si", "share": 0.2, "nitrogen": 0}, "what": "one cell of amorphous Zr₀.₈Si₀.₂O₂", "formula": "Zr28O70Si7", "method": "Quenched from the melt with the learned potential PET-MAD, which also gave the vibrations, and relaxed with its cell in r²SCAN (our DFT code). The gap with vibrations is from one snapshot, so its difference from the gap at rest is noisy. A gap is at Γ. It passes over one filled level for every 20 anions, and up to as many empty ones that are spread over fewer than ten atoms. The optical permittivity is from r²SCAN in VASP.", "check_against_measurements": {"summary": "This method failed its check, against internal photoemission from one group on 12 channels and photoemission from seven groups on silicon. Between channels, a change in the insulator's conduction edge over the channel's valence edge was 0.68 eV off (root mean square), where 0.5 was allowed and predicting no change gives 0.70. A change of insulator was 0.69 eV off for electrons, against 0.64, and 0.87 for holes, against 0.92. Without silica, both were about twice as far off as predicting no change. Against internal photoemission, the conduction edges of insulators other than silica lay 0.5 eV too low on silicon, on average, and 0.5 eV too high on germanium. Barriers for holes were 0.7 eV too high on average, and Al₂O₃'s and HfO₂'s on silicon 0.9 to 2.3 eV too high. Nine of the alloy channels weren't compared, SiGe among them. The channel's gap, which the barrier for electrons subtracts, is unchecked, as are the density, the permittivity and the bonds.", "properties": {}}, "caveats": ["By our own rule, a cell is partly crystallised if its cations' strongest Bragg peak is over half a perfect crystal's. Glassy ones have 0.15 to 0.4 of it, and some lie between.", "The hybrid's gaps of these glasses can miss those of real films by about 2 eV either way. Silica's is 9.9 eV against a measured 8.9 (Afanas'ev and Stesmans, 2000)."], "quench_ps": 14.1, "partly_crystallised": false, "density_g_cm3": 4.411, "optical_permittivity_zz": 3.777, "gap_ev": {"r2scan": 4.127, "hse06": 5.203, "dielectric_dependent_pbe0": 6.111, "dielectric_dependent_pbe0_with_vibrations": 5.947}, "cations": {"Si": {"anions_around": 4.143, "median_bond_angstrom": 1.631}, "Zr": {"anions_around": 6.429, "median_bond_angstrom": 2.137}}, "largest_force_left_ev_angstrom": 0.033, "structure_from_learned_potential": {"lattice_angstrom": [[11.308, 0.0, 0.0], [0.0, 11.308, 0.0], [0.0, 0.0, 11.308]], "sites_fractional": [["Zr", 0.4344, 0.397, 0.5591], ["O", 0.9425, 0.9252, 0.7843], ["Zr", 0.5309, 0.5861, 0.084], ["Zr", 0.5542, 0.8011, 0.8965], ["Si", 0.0833, 0.9576, 0.7751], ["O", 0.4994, 0.7682, 0.0676], ["O", 0.6117, 0.0084, 0.3119], ["Zr", 0.3556, 0.8939, 0.6548], ["Zr", 0.3953, 0.6017, 0.7553], ["O", 0.3772, 0.4719, 0.0689], ["Zr", 0.6371, 0.6426, 0.6024], ["O", 0.7278, 0.0229, 0.6773], ["O", 0.4384, 0.5959, 0.2548], ["O", 0.8903, 0.2069, 0.8189], ["O", 0.7631, 0.525, 0.5061], ["O", 0.021, 0.335, 0.3487], ["O", 0.5376, 0.4104, 0.4062], ["Zr", 0.2461, 0.1491, 0.8871], ["O", 0.2218, 0.3949, 0.2663], ["O", 0.3154, 0.0202, 0.5225], ["O", 0.5107, 0.6121, 0.8943], ["Zr", 0.0416, 0.739, 0.2803], ["O", 0.4183, 0.2319, 0.2683], ["Si", 0.2632, 0.5452, 0.0162], ["Si", 0.4733, 0.0536, 0.9948], ["O", 0.9983, 0.5112, 0.5915], ["Zr", 0.6675, 0.5143, 0.3383], ["O", 0.561, 0.0843, 0.1045], ["O", 0.3296, 0.4971, 0.4373], ["O", 0.0558, 0.1373, 0.2303], ["O", 0.9478, 0.6457, 0.1606], ["O", 0.2693, 0.6805, 0.0632], ["O", 0.5511, 0.504, 0.6614], ["O", 0.0244, 0.683, 0.7563], ["Si", 0.8895, 0.8636, 0.4747], ["O", 0.7214, 0.8657, 0.498], ["O", 0.5801, 0.4297, 0.1779], ["Zr", 0.2326, 0.1635, 0.6037], ["Si", 0.6557, 0.917, 0.6208], ["O", 0.4628, 0.8238, 0.3047], ["O", 0.9039, 0.0042, 0.5018], ["O", 0.5185, 0.9356, 0.5973], ["Zr", 0.0932, 0.3058, 0.1736], ["Zr", 0.9792, 0.515, 0.9925], ["O", 0.7316, 0.7886, 0.9269], ["Zr", 0.8672, 0.7546, 0.788], ["O", 0.9078, 0.7771, 0.5895], ["O", 0.3024, 0.0497, 0.7437], ["Zr", 0.7535, 0.3806, 0.1047], ["O", 0.1323, 0.9922, 0.9084], ["O", 0.2415, 0.7471, 0.3026], ["O", 0.9468, 0.3833, 0.1118], ["O", 0.5911, 0.672, 0.4315], ["Zr", 0.2029, 0.9468, 0.4123], ["Zr", 0.7903, 0.7175, 0.0856], ["O", 0.0749, 0.0789, 0.6962], ["O", 0.7927, 0.4238, 0.2717], ["O", 0.1078, 0.8731, 0.1714], ["O", 0.7403, 0.2168, 0.0753], ["O", 0.9098, 0.2245, 0.557], ["Zr", 0.746, 0.0616, 0.1608], ["O", 0.1258, 0.1068, 0.4578], ["O", 0.7269, 0.8724, 0.1628], ["O", 0.4089, 0.1704, 0.9454], ["Zr", 0.4063, 0.411, 0.2651], ["Zr", 0.1616, 0.4448, 0.7203], ["O", 0.1591, 0.8634, 0.6971], ["O", 0.6617, 0.7971, 0.7102], ["O", 0.297, 0.9837, 0.2716], ["O", 0.6713, 0.6644, 0.2257], ["O", 0.9125, 0.6707, 0.9468], ["Zr", 0.0623, 0.0254, 0.0882], ["O", 0.3927, 0.2348, 0.5654], ["Zr", 0.0898, 0.7139, 0.596], ["Si", 0.8564, 0.504, 0.6174], ["O", 0.2052, 0.2681, 0.7714], ["Zr", 0.3896, 0.6867, 0.4138], ["O", 0.7054, 0.5631, 0.039], ["Zr", 0.9577, 0.1644, 0.4005], ["O", 0.2508, 0.5481, 0.8725], ["O", 0.2185, 0.5985, 0.6424], ["O", 0.8265, 0.3883, 0.6951], ["Zr", 0.8881, 0.1, 0.6736], ["O", 0.5391, 0.976, 0.8975], ["O", 0.2716, 0.8007, 0.5141], ["Zr", 0.3326, 0.8165, 0.1613], ["O", 0.3975, 0.79, 0.7986], ["O", 0.8222, 0.1267, 0.2986], ["O", 0.347, 0.4341, 0.7096], ["O", 0.3718, 0.9792, 0.0706], ["O", 0.0487, 0.8472, 0.4395], ["O", 0.1478, 0.1939, 0.0349], ["O", 0.1723, 0.3461, 0.5639], ["Si", 0.8853, 0.347, 0.8183], ["O", 0.017, 0.4171, 0.8354], ["O", 0.4468, 0.6906, 0.5984], ["Zr", 0.6495, 0.8282, 0.3219], ["O", 0.1436, 0.4753, 0.0574], ["O", 0.7958, 0.6077, 0.7026], ["O", 0.8636, 0.8012, 0.3443], ["Zr", 0.1337, 0.4485, 0.4241], ["O", 0.8974, 0.0114, 0.0714], ["O", 0.8261, 0.4139, 0.9305], ["Zr", 0.4555, 0.0662, 0.2521], ["O", 0.0807, 0.617, 0.4084]]}, "structure_after_r2scan": {"lattice_angstrom": [[11.201, -0.017, -0.056], [-0.017, 11.401, -0.075], [-0.056, -0.075, 11.412]], "sites_fractional": [["Zr", 0.4428, 0.4092, 0.5585], ["O", 0.9414, 0.9263, 0.7831], ["Zr", 0.5274, 0.5907, 0.0893], ["Zr", 0.5487, 0.7933, 0.8971], ["Si", 0.0819, 0.9626, 0.777], ["O", 0.4961, 0.7739, 0.0667], ["O", 0.6098, 0.0111, 0.3024], ["Zr", 0.3604, 0.9136, 0.6697], ["Zr", 0.3936, 0.5895, 0.7593], ["O", 0.3742, 0.4733, 0.0735], ["Zr", 0.6377, 0.6305, 0.6054], ["O", 0.726, 0.0195, 0.6773], ["O", 0.439, 0.5961, 0.2587], ["O", 0.8872, 0.2094, 0.8165], ["O", 0.7625, 0.5221, 0.5089], ["O", 0.0182, 0.3301, 0.3462], ["O", 0.5392, 0.42, 0.405], ["Zr", 0.2352, 0.1602, 0.8862], ["O", 0.2182, 0.3912, 0.2617], ["O", 0.3217, 0.0248, 0.5333], ["O", 0.5048, 0.6126, 0.9036], ["Zr", 0.0435, 0.7388, 0.2835], ["O", 0.4273, 0.2374, 0.2549], ["Si", 0.2604, 0.5453, 0.0185], ["Si", 0.4594, 0.0448, 0.9875], ["O", 0.9993, 0.511, 0.5941], ["Zr", 0.6682, 0.5227, 0.3369], ["O", 0.5634, 0.0641, 0.0859], ["O", 0.3233, 0.4916, 0.4312], ["O", 0.061, 0.1356, 0.2302], ["O", 0.9474, 0.652, 0.1577], ["O", 0.2683, 0.6791, 0.069], ["O", 0.5643, 0.4908, 0.6804], ["O", 0.0286, 0.6927, 0.7591], ["Si", 0.8956, 0.8639, 0.4768], ["O", 0.7296, 0.8744, 0.492], ["O", 0.5793, 0.4369, 0.1791], ["Zr", 0.235, 0.1728, 0.6017], ["Si", 0.661, 0.9105, 0.6162], ["O", 0.4654, 0.819, 0.3058], ["O", 0.914, 0.0027, 0.507], ["O", 0.5213, 0.9203, 0.5922], ["Zr", 0.0858, 0.3051, 0.173], ["Zr", 0.9727, 0.5171, 0.9933], ["O", 0.7259, 0.7933, 0.9257], ["Zr", 0.8672, 0.7562, 0.7869], ["O", 0.9111, 0.7757, 0.5883], ["O", 0.3046, 0.0665, 0.7464], ["Zr", 0.7482, 0.3841, 0.1055], ["O", 0.1337, 0.9971, 0.9087], ["O", 0.2431, 0.754, 0.3129], ["O", 0.9413, 0.3863, 0.11], ["O", 0.6002, 0.6806, 0.4364], ["Zr", 0.2161, 0.9421, 0.4211], ["Zr", 0.7895, 0.7206, 0.0838], ["O", 0.0745, 0.0836, 0.7019], ["O", 0.7939, 0.4352, 0.2693], ["O", 0.1175, 0.8709, 0.1715], ["O", 0.7335, 0.2194, 0.0922], ["O", 0.9058, 0.2218, 0.5547], ["Zr", 0.7505, 0.0584, 0.1588], ["O", 0.1323, 0.1033, 0.4593], ["O", 0.7325, 0.8721, 0.1656], ["O", 0.3998, 0.1675, 0.9506], ["Zr", 0.403, 0.4125, 0.2648], ["Zr", 0.1526, 0.4457, 0.7152], ["O", 0.1646, 0.8717, 0.702], ["O", 0.6714, 0.7907, 0.7007], ["O", 0.3066, 0.9859, 0.2812], ["O", 0.6687, 0.6698, 0.225], ["O", 0.9081, 0.6717, 0.9439], ["Zr", 0.0697, 0.0238, 0.0914], ["O", 0.3867, 0.2489, 0.5511], ["Zr", 0.0969, 0.7208, 0.6025], ["Si", 0.8573, 0.5016, 0.6192], ["O", 0.1989, 0.2771, 0.7702], ["Zr", 0.394, 0.6843, 0.4156], ["O", 0.7033, 0.5675, 0.0401], ["Zr", 0.9636, 0.1598, 0.403], ["O", 0.253, 0.5432, 0.8757], ["O", 0.2167, 0.6006, 0.6501], ["O", 0.8242, 0.3866, 0.693], ["Zr", 0.8866, 0.1013, 0.6718], ["O", 0.4983, 0.9628, 0.8793], ["O", 0.2887, 0.8031, 0.5271], ["Zr", 0.3274, 0.8189, 0.1675], ["O", 0.4109, 0.7716, 0.771], ["O", 0.8306, 0.1109, 0.3004], ["O", 0.3403, 0.431, 0.7006], ["O", 0.3602, 0.98, 0.074], ["O", 0.0582, 0.8461, 0.4456], ["O", 0.1407, 0.1965, 0.0349], ["O", 0.1591, 0.3452, 0.5614], ["Si", 0.8797, 0.3484, 0.8181], ["O", 0.0102, 0.4228, 0.8351], ["O", 0.4463, 0.6308, 0.5813], ["Zr", 0.65, 0.832, 0.3218], ["O", 0.138, 0.4787, 0.0565], ["O", 0.8011, 0.6047, 0.7052], ["O", 0.8724, 0.802, 0.3459], ["Zr", 0.1328, 0.4465, 0.4208], ["O", 0.9027, 0.0112, 0.0699], ["O", 0.8175, 0.4108, 0.93], ["Zr", 0.4575, 0.0717, 0.2381], ["O", 0.0802, 0.6133, 0.4034]]}, "run_times": ["r²SCAN and HSE06 on the channel's crystal in our DFT code (8 atoms): 28 s on 16 vCPUs (AMD EPYC).", "melt, quench and vibrations of the glass with PET-MAD, 6 runs (105 atoms): 1,976 to 2,163 s each on 4 vCPUs (AMD EPYC).", "r²SCAN relaxation of the glass in our DFT code, 6 runs (105 atoms): 172 to 545 s each on 16 vCPUs (AMD EPYC, Intel Xeon).", "levels of the glass in our DFT code, once with HSE06 and twice with dielectric-dependent PBE0, 6 runs (105 atoms): 219 to 463 s each on 16 vCPUs (AMD EPYC, Intel Xeon).", "melt and quench of the insulator on the channel with PET-MAD, 10 runs (235 atoms): 772 to 1,192 s each on 16 vCPUs (AMD EPYC, Intel Xeon).", "r²SCAN relaxation of the stack in our DFT code, 10 runs (235 atoms): 245 to 734 s each on 16 vCPUs (AMD EPYC, Intel Xeon)."]}